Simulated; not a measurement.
{"formula": "Na2TiGeO5", "space_group": "P4/nmm", "property": "effective masses", "method": {"name": "r²SCAN without spin–orbit coupling or phonons, as the bare bands' conductivity masses, averaged over each edge's carriers at 300 K", "program": "The DFT code and BoltzTraP2 26.3.1"}, "notes": ["A carrier's mass is the harmonic mean over directions.", "The distance to the next band is the least at one k-point, among the states within 0.1 eV of the edge.", "Values are capped at 50 mₑ. A heavier mass is only rough, and the interpolation's noise can make it far too light.", "The remaining notes are on the crystal's structure and ground state.", "In a wide-gap oxide of Ti, V, Nb, Ta, Mo or W, the gap in r²SCAN is typically 0 to 15% below the measured edge of absorption, by our tests."], "caution": "Some of these results are doubtful; see the notes after them.", "values": {"electron_mass_mₑ": 4.6, "electron_masses_by_direction_mₑ": {"in the ab plane": 3.3, "along c": 24}, "electron_density_of_states_mass_mₑ": 7.3, "effective_density_of_conduction_states_at_300_K_per_cm3": 5e+20, "conduction_bottom_at": "M", "distance_to_the_next_conduction_band_eV": 0.0, "hole_mass_mₑ": 2.8, "hole_masses_by_direction_mₑ": {"in the ab plane": 1.9, "along c": "over 50"}, "hole_density_of_states_mass_mₑ": 4.8, "effective_density_of_valence_states_at_300_K_per_cm3": 2.6e+20, "valence_top_at": "Z", "distance_to_the_next_valence_band_eV": 0.47}, "structure": {"origin_choice": 2, "cell": {"a": 6.643, "c": 5.139}, "sites": [["Na", "4d", 0, 0, 0], ["Ti", "2c", 0.25, 0.25, 0.4272], ["Ge", "2b", 0.75, 0.25, 0.5], ["O", "2c", 0.25, 0.25, 0.7591], ["O", "8i", 0.25, 0.534, 0.3047]], "relaxed_in": "r²SCAN", "starting_structure": "a measured one from the Crystallography Open Database"}, "ground_state": {"method": "r²SCAN", "program": "dft", "energy_above_hull_meV_per_atom": 0, "magnetic_order": "none"}, "notes_on_the_results": {"notes": ["Two bands meet at the conduction bottom.", "Holes, whose edge lies at Z: 1.92 mₑ in the ab plane and 69 along c, with a harmonic mean of 2.84. Their density-of-states mass, with all bands and valleys, is 4.77 mₑ. At the edge's own wavevector, the next band lies 0.71 eV lower. Among the states within 0.1 eV of the edge, that vertical distance falls to about 0.47 eV."], "on_the_method": {"known_error": "We have no test on bands as narrow as its electrons', whose masses depend strongly on the functional, and whose real carriers often hop as small polarons, while in our tests the holes' masses of nine semiconductors were 13% off HSE06's."}}, "run_times": {"this_property": ["r²SCAN single point with band energies, 2 runs (18 atoms, 48 k-points): 9 s (bands at 2 k-points) and 16 s (bands at 36 k-points) on 4 vCPUs (AMD EPYC).", "r²SCAN single point with band energies, 4 runs (18 atoms, 48 k-points): from 9 s (bands at 202 k-points) to 13 s (bands at 320 k-points) on 16 vCPUs (AMD EPYC), summing to 43 s.", "BoltzTraP2, band interpolation and Boltzmann transport (18 atoms, 6 bands, 316 irreducible k-points): 6 s on 4 vCPUs (AMD EPYC).", "Together these used 14 vCPU-minutes."]}}